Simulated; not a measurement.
{"formula": "YScB12", "space_group": "P4/mmm", "property": "relaxed structure and formation energy", "method": {"name": "r²SCAN", "program": "dft", "known_error": "On alloys and other crystals with few anions or none in our tests, it missed measured formation enthalpies by 0.05 eV per atom and volumes by 1.5% on average. Its competing phases and elements may have used any of our builds. Put on one zero, their energies agreed within 0.13 meV per atom in nine of ten, but about one magnetic run in fifty ended in another state."}, "notes": ["A learned potential took the relaxation's first steps, and DFT finished it. No distortion of lower symmetry was looked for, except any that an order of spins or orbitals brings, so the crystal may be unstable against one.", "The hull is built from a list of measured and predicted phases of these elements, in the same method. Most of those were relaxed by a learned potential and then loosely by DFT, which in a few left the potential's cell as it was.", "In our tests the cohesive energies of 22 transition metals missed by 0.4 eV per atom on average, and a compound carries its elements' errors in proportion.", "The states at the Fermi level are averaged over about 0.1 eV.", "A label such as B1 counts that element's sites, in the structure's order.", "Our list of phases has no other structure of this formula, so none was compared."], "values": {"formation_energy_eV_per_atom": -0.358, "energy_above_hull_meV_per_atom": 82, "cohesive_energy_eV_per_atom": 6.25, "band_gap_eV": 0.0, "states_at_fermi_level_per_eV_per_atom": 0.15, "unenhanced_sommerfeld_coefficient_mJ_per_K2_per_mol_of_atoms": 0.35, "density_g_per_cm3": 3.23, "volume_Å3_per_atom": 9.67, "magnetic_order": "none", "dimensions_of_bonding": 3, "is_polar": false, "nearest_neighbours_Å": {"B–B": 1.61, "Sc–B": 2.99, "Y–B": 3.0}, "neighbours": {"Y": "24 B at 3.00 Å", "Sc": "24 B at 2.99 Å", "B1": "5 B (1 at 1.63 and 4 at 1.74 Å) and 4 Y at 3.00 Å", "B2": "5 B (1 at 1.61 and 4 at 1.73 Å) and 4 Sc at 2.99 Å", "B3": "5 B (1 at 1.62, 1 at 1.73 and 3 at 1.74 Å), 2 Sc at 2.99 Å and 2 Y at 3.00 Å"}, "lowest_mixture_of_other_formulas": [{"formula": "ScB12", "space_group": "Fm-3m", "share_of_atoms": 0.557, "formation_energy_eV_per_atom": -0.227, "structure_is_from": "the Materials Project"}, {"formula": "YB4", "space_group": "P4/mbm", "share_of_atoms": 0.357, "formation_energy_eV_per_atom": -0.66, "structure_is_from": "the Materials Project"}, {"formula": "ScB2", "space_group": "P6/mmm", "share_of_atoms": 0.086, "formation_energy_eV_per_atom": -0.903, "structure_is_from": "the Materials Project"}], "energy_above_that_mixture_meV_per_atom": 82}, "structure": {"cell": {"a": 4.076, "c": 8.146}, "sites": [["Y", "1a", 0, 0, 0], ["Sc", "1b", 0, 0, 0.5], ["B", "2h", 0.5, 0.5, 0.1], ["B", "2h", 0.5, 0.5, 0.401], ["B", "8t", 0.1989, 0.5, 0.2512]], "relaxed_in": "r²SCAN", "before_relaxation": {"source": "a calculated one from the Alexandria database", "space_group": "P4/mmm", "cell": {"a": 4.088, "c": 8.175}, "sites": [["Y", "1a", 0, 0, 0], ["Sc", "1b", 0, 0, 0.5], ["B", "2h", 0.5, 0.5, 0.0999], ["B", "2h", 0.5, 0.5, 0.4011], ["B", "8t", 0.1989, 0.5, 0.2511]]}}, "notes_on_the_results": {"notes": ["The formation energy is relative to hcp Y (ferromagnetic in r²SCAN, unlike the real metal; the moments lower that metal by about 40 meV per Y atom), hcp Sc (ferromagnetic in r²SCAN, unlike the real metal; the moments lower that metal by about 40 meV per Sc atom) and α-rhombohedral B.", "No state is clearly lower than this one, of those found from seven collinear starts."]}, "run_times": {"relaxation_and_ground_state": ["The learned potential PET-MAD, first guess at the structure, which DFT may not use (14 atoms): 14 s on 4 vCPUs (Intel Xeon).", "r²SCAN single point, 8 runs (14 atoms): from 6 s (294 k-points, light settings) to 18 s (648 k-points) on 4 vCPUs, summing to 91 s.", "r²SCAN single point, 8 runs (28 atoms, spin-polarised): from 4 s (108 k-points, light settings) to 60 s (400 k-points) on 16 vCPUs, summing to 3.4 min.", "r²SCAN relaxation (14 atoms, 294 k-points, 6 steps): 11 s on 16 vCPUs (Intel Xeon).", "r²SCAN single point with band energies (14 atoms, 384 k-points, bands at 160 k-points): 8 s on 16 vCPUs (Intel Xeon).", "Together these used 66 vCPU-minutes."]}}